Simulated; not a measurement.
{"formula": "C24H30CdN4O10S2", "space_group": "C2", "property": "Bader charges", "method": {"name": "r²SCAN+rVV10, with Bader's analysis of the density", "program": "our DFT code", "known_error": "In our tests on over 100 crystals, our DFT code's and VASP's mean charges of an element differed by 0.01 e in the median, and by about 0.3 e at most, in perchlorates, where our DFT code's match a calculation with all the electrons."}, "notes": ["Sites are numbered by element in the order of the structure's list, and are given only where an element's atoms differ by 0.05 e or more.", "A Bader charge is not an oxidation state: in a salt it's usually smaller, and in an alloy it also counts how the atoms share the space.", "Our own script averages the atoms' charges, and gives any maximum of the density on a bond between two like atoms of a non-metal or metalloid to those atoms.", "The remaining notes are on the crystal's structure and ground state.", "The gap in r²SCAN+rVV10 is typically 20 to 30% too narrow, by our tests."], "values": {"mean_charges_e": {"N": -1.34, "H": 0.14, "Cd": 1.46, "C": 0.27, "O": -1.32, "S": 3.15}, "charges_of_unlike_sites_e": {"N1": -1.31, "N2": -1.37, "H1": 0.04, "H2": 0.5, "H3": 0.05, "H4": 0.04, "H5": 0.46, "H6": 0.06, "H7": 0.05, "H8": 0.06, "H9": 0.08, "H10": 0.07, "H11": 0.11, "H12": 0.01, "H13": 0.47, "H14": 0.03, "H15": 0.13, "C1": -0.03, "C2": 1.51, "C3": -0.03, "C4": -0.01, "C5": 0.01, "C6": 1.74, "C7": -0.02, "C8": -0.03, "C9": 0.03, "C10": -0.22, "C11": 0.33, "C12": -0.03, "O1": -1.25, "O2": -1.29, "O3": -1.27, "O4": -1.38, "O5": -1.39}, "mean_basin_volumes_Å3": {"N": 15.6, "H": 5.7, "Cd": 14.8, "C": 9.1, "O": 16.7, "S": 5.7}}, "structure": {"cell": {"a": 17.887, "b": 5.261, "c": 16.638, "beta": 122.02}, "sites": [["N", "4c", 0.0606, -0.0006, 0.8832], ["N", "4c", 0.2417, 0.6975, 0.8051], ["H", "4c", -0.0229, 0.8817, 0.5741], ["H", "4c", 0.0209, 0.9647, 0.9088], ["H", "4c", -0.0128, 0.2012, 0.3952], ["H", "4c", 0.0493, 0.4668, 0.3271], ["H", "4c", 0.0759, 0.8528, 0.8556], ["H", "4c", 0.079, 1.1264, 0.5078], ["H", "4c", 0.0957, 0.4555, 0.7786], ["H", "4c", 0.1182, 0.1306, 0.7772], ["H", "4c", 0.1527, 0.5302, 0.2733], ["H", "4c", 0.1778, 0.7671, 0.4598], ["H", "4c", 0.2163, 0.333, 0.5912], ["H", "4c", 0.2346, 0.487, 0.9434], ["H", "4c", 0.2077, 0.3231, 0.1562], ["H", "4c", 0.2415, 0.669, 0.0702], ["H", "4c", 0.2643, 0.8143, 0.2289], ["Cd", "2a", 0, 0.4132, 0], ["C", "4c", 0.045, 0.0786, 0.4324], ["C", "4c", 0.0787, 0.2388, 0.874], ["C", "4c", 0.0996, 0.3253, 0.3437], ["C", "4c", 0.1057, 0.112, 0.397], ["C", "4c", 0.1261, 0.2888, 0.8236], ["C", "4c", 0.1368, 0.8783, 0.113], ["C", "4c", 0.158, 0.3632, 0.3141], ["C", "4c", 0.172, 0.9344, 0.4189], ["C", "4c", 0.2244, 0.3419, 0.8914], ["C", "4c", 0.2247, 0.1861, 0.339], ["C", "4c", 0.2353, 0.9325, 0.1653], ["C", "4c", 0.2317, 0.9694, 0.3905], ["O", "4c", 0.059, 0.4219, 0.9075], ["O", "4c", 0.0828, 0.0572, 0.0883], ["O", "4c", 0.1179, 0.6441, 0.1009], ["O", "4c", 0.1245, 0.5744, 0.6413], ["O", "4c", 0.179, 1.0201, 0.6787], ["S", "4c", 0.1962, 0.7509, 0.6906]], "relaxed_in": "r²SCAN+rVV10", "starting_structure": "a measured one from the Crystallography Open Database"}, "ground_state": {"method": "r²SCAN+rVV10", "program": "our DFT code", "energy_above_hull_meV_per_atom": 188, "magnetic_order": "none"}, "notes_on_the_results": {"notes": ["The basins leave out 3% of the cell, where the density is under 0.001 electrons per bohr³."]}, "run_times": {"this_property": ["Our DFT code, r²SCAN+rVV10 single point with Bader charges (71 atoms, 80 k-points): 67 s on 16 vCPUs (AMD EPYC)."]}}